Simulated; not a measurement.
{"formula": "BaMnS3", "space_group": "Pnma", "property": "band gap", "method": {"name": "HSE06, without phonons or spin–orbit coupling", "program": "dft", "known_error": "In our tests on 44 magnetic insulators of 3d metals, HSE06 missed the measured gap, mostly an edge of absorption, by 0.7 eV on average, and was usually too wide."}, "notes": ["Whether the gap is direct is judged in the zone of the magnetic cell, which is twice as large as the crystal's primitive cell and folds its bands.", "The remaining notes are on the crystal's structure and ground state.", "r²SCAN can choose the wrong magnetic order, or give one to a crystal that really has none."], "structure": {"cell": {"a": 5.861, "b": 6.699, "c": 11.489}, "sites": [["Ba", "4c", 0.2414, 0.25, 0.0855], ["Mn", "4c", 0.0651, 0.25, 0.7502], ["S", "4c", 0.32, 0.25, 0.5905], ["S", "8d", 0.1811, 0.5131, 0.3308]], "relaxed_in": "r²SCAN", "starting_structure": "a calculated one from the Open Quantum Materials Database"}, "values": {"band_gap_eV": 1.05, "gap_type": "direct", "least_direct_gap_eV": 1.05}, "ground_state": {"method": "r²SCAN", "program": "dft", "energy_above_hull_meV_per_atom": 0, "band_gap_eV": 0.6, "magnetic_order": "antiferromagnetic"}, "run_times": {"this_property": ["HSE06 single point with band energies, 2 runs (40 atoms, 8 k-points, bands at 4 k-points, spin-polarised): 65 to 79 s each on 32 vCPUs (AMD EPYC).", "PBEsol+U single point, 6 runs (40 atoms, 4 k-points, spin-polarised): 21 to 36 s each on 4 vCPUs (AMD EPYC), summing to 2.7 min.", "PBEsol+U search for the lowest filling of the orbitals (40 atoms, 4 k-points, spin-polarised, light settings): 33 s on 4 vCPUs (AMD EPYC).", "Together these used 90 vCPU-minutes."]}}